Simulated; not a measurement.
{"series": "Loss of NEtMe from Zr(NEtMe)Z3 as a radical, in the gas", "what_changes": "the ligand Z, which stays", "about": "These values are gathered from the members' own records, and the series may have further members that aren't given here. A pair of members is compared in the methods that have both. The methods disagree on it if two put it in opposite orders, each by more than any stated margin, and it's otherwise too close to tell if one is within that margin. Signs are counted likewise. A percentage is null where the mean size is within the margin. Agreement between methods doesn't show that they're right.", "quantities": [{"quantity": "the reaction's enthalpy at 298 K, in kJ/mol", "methods_and_checks": ["Single points, in Gaussian bases, on PBE0-D3(BJ) structures, with shared vibrational and spin–orbit terms. CCSD(T) is in a triple-zeta basis, with MP2's correction to quadruple zeta. A member may never have been made. The check that follows covers only the members that are marked as within it. On 30 measured transition metals' bond enthalpies (nearly all to F, Cl or methyl, and none of them to Zr or Hf), ωB97M-V is off by a mean of 18 kJ/mol (4.8%), and passes the marks that were set beforehand."], "members": [{"member": "ZrCl3(NEtMe) (Z = Cl)", "ωB97M-V": 373.0, "PBE0-D3(BJ)": 367.1, "r²SCAN-D4": 359.7, "ωB97M(2)": 383.4, "CCSD(T)": 385.5}, {"member": "Zr(NMe2)3(NEtMe) (Z = NMe2, dimethylamido)", "ωB97M-V": 370.8, "PBE0-D3(BJ)": 352.5, "r²SCAN-D4": 341.5, "ωB97M(2)": 373.4, "CCSD(T)": 373.6}, {"member": "Zr(NEtMe)4 (Z = NEtMe, ethylmethylamido)", "ωB97M-V": 372.9, "PBE0-D3(BJ)": 355.8, "r²SCAN-D4": 342.8, "ωB97M(2)": 375.2}, {"member": "Zr(NEtMe)(OMe)3 (Z = OMe, methoxo)", "ωB97M-V": 353.8, "PBE0-D3(BJ)": 340.6, "r²SCAN-D4": 330.2, "ωB97M(2)": 356.6, "CCSD(T)": 360.2}], "agreement": {"margin": 4.0, "all methods": {"on_each_member's_sign": {"agree": 4, "disagree": 0}, "on_each_pair's_order": {"agree": 3, "disagree": 0, "too_close_to_tell": 3}}, "PBE0-D3(BJ) against ωB97M-V": {"on_each_member's_sign": {"agree": 4, "disagree": 0}, "on_each_pair's_order": {"agree": 3, "disagree": 0, "too_close_to_tell": 3}, "mean_difference": -13.6, "mean_absolute_difference_as_percent_of_the_mean_size": 3.7, "mean_absolute_difference_in_changes_between_members_as_percent_of_their_mean_size": 68.8}, "r²SCAN-D4 against ωB97M-V": {"on_each_member's_sign": {"agree": 4, "disagree": 0}, "on_each_pair's_order": {"agree": 3, "disagree": 0, "too_close_to_tell": 3}, "mean_difference": -24.1, "mean_absolute_difference_as_percent_of_the_mean_size": 6.5, "mean_absolute_difference_in_changes_between_members_as_percent_of_their_mean_size": 94.0}, "ωB97M(2) against ωB97M-V": {"on_each_member's_sign": {"agree": 4, "disagree": 0}, "on_each_pair's_order": {"agree": 3, "disagree": 0, "too_close_to_tell": 3}, "mean_difference": 4.52, "mean_absolute_difference_as_percent_of_the_mean_size": 1.2, "mean_absolute_difference_in_changes_between_members_as_percent_of_their_mean_size": 41.0}, "CCSD(T) against ωB97M-V": {"on_each_member's_sign": {"agree": 3, "disagree": 0}, "on_each_pair's_order": {"agree": 2, "disagree": 0, "too_close_to_tell": 1}, "mean_difference": 7.23, "mean_absolute_difference_as_percent_of_the_mean_size": 2.0, "mean_absolute_difference_in_changes_between_members_as_percent_of_their_mean_size": 50.5}}}, {"quantity": "the length of the bond that breaks, in Å", "methods_and_checks": ["Relaxed in PBE0-D3(BJ), in the DFT code. On 33 measured gas-phase bond lengths, PBE0-D3(BJ) is off by a mean of 0.009 Å (0.5%), and passes the marks that were set beforehand."], "members": [{"member": "ZrCl3(NEtMe) (Z = Cl)", "PBE0-D3(BJ)": 1.969}, {"member": "Zr(NMe2)3(NEtMe) (Z = NMe2, dimethylamido)", "PBE0-D3(BJ)": 2.048}, {"member": "Zr(NEtMe)4 (Z = NEtMe, ethylmethylamido)", "PBE0-D3(BJ)": 2.067}, {"member": "Zr(NEtMe)(OMe)3 (Z = OMe, methoxo)", "PBE0-D3(BJ)": 2.056}]}]}